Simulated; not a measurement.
{"formula": "ScCdSn", "space_group": "Cmmm", "property": "Mössbauer parameters", "of": {"nucleus": "119Sn"}, "method": {"name": "r²SCAN", "program": "dft", "known_error": "In our tests its isomer shifts missed 27 measured ones by 0.12 mm/s on average, and its splittings were typically a quarter off, and too large for tin(II)."}, "notes": ["The parameters are for atoms at rest. Velocities are for the γ ray of 23.87 keV. The splitting has the sign of eQVzz, for the excited level's tabulated quadrupole moment Q of −132 mb (Stone, IAEA, INDC(NDS)-0833, 2021).", "The isomer shift is against CaSnO₃ or SnO₂, from the density at the nucleus by a straight line that is fitted to the measured shifts of 27 sites. How well it ranks similar crystals hasn't been tested.", "Spin–orbit coupling is left out, which can move the gradients at and beside Sn. In our tests it moved some heavy elements' by next to nothing, and Bi's in Bi₂Se₃ by over half."], "structure": {"cell": {"a": 4.324, "b": 14.389, "c": 4.264}, "sites": [["Sc", "4i", 0, 0.3399, 0], ["Cd", "2a", 0, 0, 0], ["Cd", "2c", 0.5, 0, 0.5], ["Sn", "4j", 0, 0.1677, 0.5]], "relaxed_in": "r²SCAN", "starting_structure": "a calculated one from the Open Quantum Materials Database"}, "values": {"sites": {"Sn": {"isomer_shift_mm_per_s": 2.02, "quadrupole_splitting_mm_per_s": -1.8, "Vzz_1e21_V_per_m2": 20.9, "asymmetry": 0.46, "Vzz_axis": "along b"}}}, "ground_state": {"method": "r²SCAN", "program": "dft", "energy_above_hull_meV_per_atom": 26, "magnetic_order": "none"}, "notes_on_the_results": {"notes": ["By Löwdin's projections, Sn's valence shell holds 1.54 s and 3.33 p electrons, of which the p orbital along the axis of Vzz holds 0.99 electrons, and the two across it 1.17 each on average. These counts move charge from anions to cations, so they compare only between sites with like neighbours, and to about 0.03 electron. In our tests an imbalance of under 0.2 electron followed the gradient poorly. In a few test crystals an s electron was worth about +3.6 mm/s of shift, and a p electron −0.4."]}, "run_times": {"this_property": ["r²SCAN single point with electric field gradients, 2 runs (6 atoms): 11 s (1,536 k-points) and 21 s (2,940 k-points) on 16 vCPUs (Intel Xeon).", "r²SCAN single point (6 atoms, 672 k-points): 32 s on 4 vCPUs (Intel Xeon).", "Together these used 11 vCPU-minutes."]}}